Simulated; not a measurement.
{"formula": "NaNdS2", "space_group": "R-3m", "property": "phonon spectrum", "method": {"name": "harmonic phonons by finite displacements in r²SCAN", "program": "Our DFT code for the forces and phonopy 4.13 for the interpolation, with our own scripts for the force constants and sums", "known_error": "In our tests of r²SCAN on insulators without moments, the highest optical frequency at Γ, without any longitudinal shift, was typically 1.3% from the measured one (91 crystals) and the entropy at 298 K 1.2% (62), with nine in ten within about 6 and 4%, but one soft polar mode was 30% too low."}, "notes": ["The force constants are from frozen waves at 8 distinct wavevectors, on a superlattice that is at least 16 Å across.", "The LO–TO splitting is from Born charges and ε∞ found by perturbation theory in our DFT code with r²SCAN.", "The optical frequencies at Γ are without the shift of the longitudinal modes.", "The sums over the modes are given whether or not the crystal survives to each temperature, and leave out anharmonicity and thermal expansion.", "The sums also lack the part of the 4f electrons that are held in the core.", "An instability between the calculated wavevectors could be missed, as could a weak one to a uniform strain.", "The Debye temperature is that of a Debye spectrum with the same mean frequency, and can lie far from the usual one, which rests on the sound waves.", "The dispersion's lines are in the reciprocal axes of the conventional cell, and run from Γ up to the wave that doubles the primitive cell. A point with * is interpolated, which is least sure for the lowest branches, and can make a real mode imaginary. At ζ = 0 the longitudinal modes have their shift for that direction.", "Wavevectors q are in the reciprocal axes of the conventional cell.", "Our tests of these vibrations against measurement had no crystal with a partly filled 4f shell in the core.", "The remaining notes are on the crystal's structure and ground state.", "Nd is calculated as trivalent, with its 4f electrons held in the core, so their moment and levels are left out. Its PAW file is pslibrary's, regenerated with an added f projector that was set by agreement with VASP.", "The gap in r²SCAN is usually too narrow, but the 4f levels that are left out, above all Pr's and Tb's, can really lie inside a wide gap, and make the real one narrower still."], "caution": "The crystal's structure or ground state is in some doubt; see the notes after the results.", "structure": {"cell": {"a": 4.123, "c": 19.941}, "sites": [["Na", "3a", 0, 0, 0], ["Nd", "3b", 0, 0, 0.5], ["S", "6c", 0, 0, 0.2452]], "relaxed_in": "r²SCAN", "starting_structure": "a calculated one from the Materials Project"}, "values": {"has_imaginary_modes": false, "highest_frequency_cm-1": 305, "optical_frequencies_at_gamma_cm-1": [114, 114, 170, 175, 175, 211, 211, 230, 264], "highest_longitudinal_frequency_at_gamma_cm-1": 305, "frequencies_at_zone_boundary_cm-1": {"q = (0, 0, 3/2)": [41, 41, 69, 110, 110, 171, 171, 178, 214, 214, 279, 286], "q = (0, 1/2, 1)": [66, 85, 120, 120, 149, 174, 195, 204, 207, 217, 241, 274], "q = (1/2, 0, 1/2)": [78, 85, 120, 143, 149, 155, 188, 213, 220, 223, 228, 272]}, "dispersion_cm-1": {"(ζ, 0, 0)": {"ζ = 0": [0, 0, 0, 114, 115, 170, 175, 211, 211, 230, 264, 305], "ζ = 3/8*": [74, 80, 120, 127, 149, 157, 185, 206, 214, 225, 238, 282], "ζ = 3/4": [54, 65, 101, 116, 137, 165, 187, 206, 208, 220, 258, 274], "ζ = 9/8*": [48, 52, 69, 111, 119, 170, 174, 205, 209, 212, 268, 287], "ζ = 3/2": [66, 85, 120, 120, 149, 174, 195, 204, 207, 217, 241, 274]}, "(ζ, ζ, 0)": {"ζ = 0": [0, 0, 0, 114, 115, 170, 175, 211, 211, 230, 264, 305], "ζ = 1/6*": [62, 75, 111, 122, 133, 161, 191, 206, 211, 224, 246, 287], "ζ = 1/4": [75, 101, 121, 132, 153, 155, 200, 209, 220, 224, 231, 271], "ζ = 1/3*": [73, 118, 118, 148, 150, 153, 203, 211, 213, 227, 231, 266], "ζ = 1/2": [66, 85, 120, 120, 149, 174, 195, 204, 207, 217, 241, 274]}, "(0, 0, ζ)": {"ζ = 0": [0, 0, 0, 114, 114, 175, 175, 203, 211, 211, 264, 292], "ζ = 3/8*": [15, 15, 25, 114, 114, 174, 174, 199, 211, 211, 266, 292], "ζ = 3/4*": [28, 28, 47, 112, 112, 173, 173, 190, 212, 212, 272, 290], "ζ = 9/8*": [38, 38, 63, 111, 111, 171, 171, 182, 213, 213, 276, 288], "ζ = 3/2": [41, 41, 69, 110, 110, 171, 171, 178, 214, 214, 279, 286]}}, "density_of_states": {"bin_width_cm-1": 20, "percent_of_modes": [0, 1, 3, 9, 4, 9, 9, 9, 7, 6, 22, 8, 3, 7, 3, 0]}, "mean_frequency_cm-1": 170, "mean_frequency_by_element_cm-1": {"Na": 141, "Nd": 111, "S": 213}, "debye_temperature_of_the_mean_frequency_K": 325, "widest_gap_cm-1": 0, "zero_point_energy_meV_per_atom": 31.5, "vibrational_free_energy_meV_per_atom": {"50 K": 31, "100 K": 27, "200 K": 9, "298 K": -20, "600 K": -153, "1000 K": -388}, "vibrational_entropy_J_per_K_mol_atoms": {"50 K": 3.2, "100 K": 10.8, "200 K": 24.0, "298 K": 33.1, "600 K": 49.9, "1000 K": 62.5}, "isochoric_heat_capacity_J_per_K_mol_atoms": {"50 K": 6.7, "100 K": 15.5, "200 K": 21.8, "298 K": 23.4, "600 K": 24.6, "1000 K": 24.8}, "isochoric_specific_heat_at_298_K_J_per_g_K": 0.405, "mean_on_site_force_constant_N_per_m": {"Na": 28, "Nd": 134, "S": 90}, "rms_displacement_along_one_axis_at_298_K_Å": {"Na": 0.14, "Nd": 0.09, "S": 0.095}, "rms_displacement_along_one_axis_at_0_K_Å": {"Na": 0.074, "Nd": 0.036, "S": 0.053}, "rms_displacement_by_axis_at_298_K_Å": {"Na": {"c": 0.128, "perpendicular to c": 0.146}, "Nd": {"c": 0.106, "perpendicular to c": 0.081}, "S": {"c": 0.099, "perpendicular to c": 0.092}}}, "ground_state": {"method": "r²SCAN", "program": "our DFT code", "energy_above_hull_meV_per_atom": 0, "magnetic_order_without_4f_moments": "none"}, "notes_on_the_results": {"notes": ["The zone's boundary is listed only where a wave doubles the cell. The softest mode there has 77% of its kinetic energy on Nd and 23% on S, and moves the atoms mostly perpendicular to c. Nd moves furthest.", "The spectrum has no gap wider than 6 cm⁻¹.", "The remaining notes are on the crystal's structure and ground state.", "Only estimates put some other structures of this formula higher, so one may still be lower. They rest partly on a stored DFT result in VASP's r²SCAN, shifted by a fit to the scale of our DFT code's r²SCAN, and partly on a structure that a learned potential relaxed, and DFT didn't."]}, "run_times": {"this_property": ["Our DFT code, r²SCAN single point, 19 runs: from 10 s (4 atoms, 256 k-points) to 47 s (8 atoms, 128 k-points) on 4 vCPUs (AMD EPYC), summing to 9.8 min.", "Our DFT code, r²SCAN single point, 15 runs (16 atoms, 64 k-points): 16 to 26 s each on 16 vCPUs (AMD EPYC), summing to 5.3 min.", "Our DFT code, r²SCAN DFPT permittivity and Born charges with their ground state (4 atoms, 108 k-points, 256-point k-mesh for the field's response in a reduced basis, 400-point k-mesh for the sum of the electric susceptibility): 75 s on 4 vCPUs (AMD EPYC).", "phonopy, phonon spectrum and thermal properties from given force constants (4 atoms): 2 s on 4 vCPUs (Intel Xeon).", "phonopy, phonon density of states from given force constants (4 atoms): 2 s on 4 vCPUs (Intel Xeon).", "phonopy, phonon dispersion from given force constants (4 atoms): 3 s on 4 vCPUs (Intel Xeon).", "Together these used 2.2 vCPU-hours."]}}